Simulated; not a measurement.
{"formula": "Sr6Y2Al4O15", "space_group": "C2", "property": "point defect", "of": {"defect": "Mg on Y's site"}, "method": {"name": "r²SCAN supercell at one k-point, searched from several starting structures in PBEsol, relaxed in VASP, given its energies by single points in our DFT code, corrected for its size, and set against HSE06's band edges", "program": "VASP 6.6.1 for the supercells' structures, with our DFT code for their energies, our DFT code for the band edges and the permittivity, and pydefect 0.10.1 for the correction", "known_error": "Twenty-four acceptors' levels were 0.26 eV from measured ones on average, and mostly too deep, and localised holes were up to 0.8 eV too deep; formation energies were 0.5 eV off for Schottky and Frenkel pairs, nearly all in halides, and a like calculation of neutral oxygen vacancies was 0.8 eV off. All those tests but the oxygen vacancies' had VASP's energies for the supercells, and not our DFT code's. The cells weren't relaxed again in our DFT code, which would usually change the energies only slightly. A capture's relaxation and emission peak are more sensitive to that."}, "notes": ["Charges from +3 to −1 were calculated, in a supercell of 81 atoms whose images lie 9.6 Å apart. There, at one k-point, VASP relaxed 13 defect structures with PBEsol, and then, with r²SCAN, the best at each charge that the defect held. A relaxation stops, often at its first step in the second functional, once it is predicted to gain under 4 meV more in the first or 8 meV in the second, and that gain is counted. One that runs out of steps may have up to 50 meV left. The size correction (after Kumagai and Oba) uses a static permittivity of 12 to 21 by axis.", "This Mg has no valence electron left to give once the defect's charge is −1, so at +1 the further holes are on the host's atoms, some of which may have formed a new bond. Only the nearest neighbours are listed, so longer bonds may be left out. HSE06 often makes so wide a gap too narrow, by a few tenths of an eV or, in the widest, by over 2 eV, so levels may lie further from one edge or both than is given, and one just inside the true gap may be missed. The edges' error also passes into the formation energies of charged states, and of those with a shallow or localised carrier.", "The remaining notes are on the crystal's structure and ground state.", "The gap in r²SCAN is typically 20 to 30% too narrow, by our tests."], "values": {"host_band_gap_eV": 5.72, "stable_charges": [1, 0, -1], "transition_levels": [{"charges": "+1/0", "above_valence_band_eV": null, "below_conduction_band_eV": null}, {"charges": "0/-1", "above_valence_band_eV": 1.31, "below_conduction_band_eV": 4.41, "kind": "hole localised at the defect"}], "formation_energy_with_fermi_level_at_valence_band_top_eV": {"+1": null, "0": 1.13, "-1": 2.45}, "formation_energy_with_fermi_level_in_mid_gap_eV": -0.41, "growth_for_these_energies": {"favours_the_defect": "most", "chemical_potentials_from_elements_at_0_K_eV": {"Mg": -4.85, "Y": -8.18}, "in_equilibrium_with": ["O₂ gas at 1000 K and 1 bar", "solid Sr₃Al₄O₉ (structure by analogy)", "solid Sr₁₀Al₆O₁₉ from the Materials Project", "solid MgO from the Materials Project"]}, "unpaired_electrons": {"+1": null, "0": 1, "-1": 0}, "capture_of_a_carrier": {"charge_before": 0, "captures": "electron", "zero_phonon_line_eV": 4.41, "relaxation_energy_eV": 1.28, "mean_phonon_energy_meV": 54, "huang_rhys_factor": 23.9, "classical_barrier_to_nonradiative_capture_eV": 1.91, "emission_peak_if_radiative_eV": 3.13, "emission_width_at_300_K_eV": 0.7}}, "structure": {"cell": {"a": 17.58, "b": 5.733, "c": 7.697, "beta": 90.75}, "sites": [["Sr", "2a", 0, 0, 0], ["Sr", "2b", 0, 0.9351, 0.5], ["Sr", "4c", 0.1591, 0.5644, 0.9671], ["Sr", "4c", 0.1733, 0.5451, 0.5042], ["Y", "4c", 0.157, 0.0404, 0.2463], ["Al", "4c", 0.0131, 0.5004, 0.2267], ["Al", "4c", 0.1907, 0.0521, 0.7561], ["O", "2a", 0, 0.5037, 0], ["O", "4c", 0.0432, 0.2159, 0.272], ["O", "4c", 0.0706, 0.6136, 0.6918], ["O", "4c", 0.0883, 0.7039, 0.2589], ["O", "4c", 0.1371, 0.0324, 0.9481], ["O", "4c", 0.1592, 0.0398, 0.5372], ["O", "4c", 0.2399, 0.3199, 0.7667], ["O", "4c", 0.2393, 0.3293, 0.2269]], "relaxed_in": "r²SCAN", "starting_structure": "a calculated one from the Materials Project"}, "ground_state": {"method": "r²SCAN", "program": "our DFT code", "energy_above_hull_meV_per_atom": 0, "magnetic_order": "none"}, "notes_on_the_results": {"notes": ["Aligned by the mean electrostatic potential, HSE06's valence-band top lies 0.77 eV below r²SCAN's, and its conduction-band bottom 0.14 eV above r²SCAN's, whose gap is 4.82 eV with the supercell's settings. Unless it is said below, a deep level stays put while those edges move, so its depth changes by that edge's shift.", "The formation energies and levels are from single points in our DFT code with r²SCAN, at the same k-point, on the structures that VASP relaxed: the perfect cell's and the defect's at charges of +3, +2, +1, 0 and −1, and also as the trapped hole distorts it. The elements' energies are our DFT code's too, as the chemical potentials are. The structures, the spins, the orbitals that decide which states count and the relaxation that follows a capture are VASP's. So are r²SCAN's own gap and band edges above, and the energy by which the perfect crystal traps a carrier, which therefore compares only roughly with the energies here.", "The level (+1/0) isn't settled, since if the localised hole comes out too deep, it comes out too near the valence band. At the level (0/−1) the hole is localised on a single O (one with 1 Al and 3 Sr neighbours). Its energy is taken from the orbital that it empties, in the distorted cell with that orbital filled, since r²SCAN would spread it out, and moves with the valence-band top from r²SCAN to HSE06.", "At a charge of −1, it has 6 O at 2.06 to 2.27 Å, where Y had 6 O at 2.21 to 2.32 Å. At a charge of +1, it has 6 O at 2.01 to 2.44 Å, where Y had 6 O at 2.21 to 2.32 Å, and lies 0.4 Å off the site, and one O atom has moved 1.5 Å off its site. At a charge of 0 the defect has the localised hole. 84% of its orbital is on one O. The O's bond to Al, of 1.73 Å, lengthens by 0.05 Å, and its 3 bonds to Sr, of 2.35 to 2.68 Å, lengthen by between 0.01 and 0.62 Å. The O moves 0.44 Å relative to those neighbours.", "At a charge of 0 the defect can capture an electron from the conduction-band bottom, which frees 4.41 eV. The atoms then move, by 5.2 amu^½ Å in mass-weighted distance, and give 1.28 eV to phonons, so the emission peaks at 3.13 eV. Of that relaxation, 0.40 eV is the correction for the cell's size, mostly for the ions' polarisation beyond it. The motion and its forces are only those within the cell. By the forces that set off that motion, the phonons' mean energy is 54 meV, and so the Huang–Rhys factor is 24. That makes the band 0.62 eV wide at half its height in the cold, and 0.70 eV at 300 K. The two states' parabolas cross 1.9 eV up, which is the classical barrier to capture without light. Any error in HSE06's gap passes into these energies. Stiff modes rule the phonons' mean energy, so the Huang–Rhys factor is a lower bound. In our tests in GaN, this method's emission peaks were 0.15 to 0.9 eV too low.", "By this method a hole also traps itself in the perfect crystal, by 1.05 eV, so no more than the rest of its depth binds it to the defect.", "O₂ is taken as no richer than at 1000 K and 1 bar, and all else is at 0 K. With the Fermi level less than 3.27 eV below the conduction-band bottom its energy is below zero, so it would form until it had pushed the Fermi level back.", "With two or more holes, this defect may have a lower structure than the search found, since two O atoms can then bond, and not every pair was tried. So the values that this is likeliest to change aren't given, and the others are for the structures that were found."]}, "run_times": {"this_property": ["Our DFT code, r²SCAN single point, 8 runs: from 18 s (27 atoms, 24 k-points) to 6.2 min (81 atoms, 1 k-point, spin-polarised, charged cell) on 4 vCPUs (Intel Xeon), summing to 21 min.", "Our DFT code, HSE06 single point with band energies (27 atoms, 15 k-points, bands at 3 k-points): 6.9 min on 16 vCPUs (Intel Xeon).", "Our DFT code, r²SCAN single point with band energies (27 atoms, 50 k-points, bands at 4 k-points): 35 s on 16 vCPUs (Intel Xeon).", "Our DFT code, r²SCAN single point with band energies (27 atoms, 50 k-points, bands at 13 k-points): 1.9 min on 4 vCPUs (Intel Xeon).", "Our DFT code, r²SCAN DFPT Γ-point phonons, permittivity and Born charges with their ground state (27 atoms, 24 k-points, 48-point k-mesh for the field's response in a reduced basis): 33 min on 16 vCPUs (Intel Xeon).", "pydefect, finite-size charge corrections, 24 runs: 2 to 5 s each on 4 vCPUs (AMD EPYC), summing to 65 s.", "Its runs, timed or not, include those on the perfect crystal, and any on an element, but not those behind its hull of competing phases."]}}